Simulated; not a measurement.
{"material": "amorphous SiO₂/largely crystalline HfO₂ with an oxide layer of 75% Be and 25% Li", "family": "dipole layers between amorphous silica and largely crystalline hafnia", "design": {"dopant": "Li", "codopant": "Be", "share": 75}, "added_cations_1e14_per_cm2": {"Be": 5.44, "Li": 1.81}, "method": "Learned potentials made this structure. NEP89 quenched the two films, and PET-MAD relaxed them, and then, with every mass set to 25 u, melted the middle of the stack at 5000 K, held it at 3200 K for 4.5 ps, cooled it to 1400 K in 9 ps and then to 100 K, and relaxed it. r²SCAN at 500 eV (PAW, Γ point, dipole correction) then relaxed it for up to 12 steps, towards 0.12 eV/Å. Atoms tagged 0 stayed where the potentials put them, and those tagged 2 moved as one body. The undoped stacks' and crystalline oxides' values were calculated beforehand in the DFT code, with the same PAW files. A threshold shift is the vacuum step of a blank, which is the same stack with a layer of HfO₂, less this stack's.", "check_against_measurements": "This method missed its check: for six elements, differences between mean shifts were 0.32 V off, where 0.25 was allowed and predicting no change gives 0.44. That supports a large change's direction, and not its size. The other quantities are unchecked. No measured shift was compared for Be. No measured shift was compared for Li.", "limits": "There is no silicon channel, gate metal or fixed charge, and the layer was put at the interface by hand. The potentials have no explicit long-range electrostatics. PET-MAD's energies favour large dipoles more than r²SCAN's do, so it probably exaggerates differences between layers. The slab's free faces can set its gap. The melt's height is fixed by an assumed volume for each oxide, which the added thickness mostly repeats.", "note": "This is one small glass. Its step scatters from glass to glass by 0.6 to 1.2 V, depending on the layer, so only the mean of many is a prediction. A state's shares are as the DFT code divides it among the atoms, and another division would give other shares.", "zero_of_the_shifts": "The blank only adds HfO₂ to HfO₂, which should shift nothing, yet its vacuum step lies 0.26 ± 0.05 V from that of the stack with no layer, for an unknown cause. So the zero of these shifts is unsure by about that much, and those from the blank were mostly more negative than the measured ones. This layer's mean shift is negative from the blank and positive from the stack with no layer, so the calculation doesn't show which way it moves a threshold.", "threshold_shift_of_all_cells_V": {"mean": -0.21, "standard_error": 0.079, "cells": 128, "mean_from_the_stack_with_no_layer": 0.055}, "r2SCAN": {"vacuum_step_hafnia_less_silica_eV": -1.213, "slab_gap_eV": 2.656, "highest_filled_state_shares": {"Si": 0.04, "O": 0.94, "Hf": 0.0, "Be": 0.0, "Li": 0.02}, "lowest_empty_state_shares": {"Si": 0.0, "O": 0.45, "Hf": 0.55, "Be": 0.0, "Li": 0.0}, "threshold_shift_V": -0.327, "largest_force_left_eV_per_angstrom": 0.053, "dopants": {"Be": {"effective_coordination_number": 3.41, "oxygen_bond_angstrom": 1.588, "share_of_its_oxygens_on_Si": 0.25, "share_of_its_oxygens_on_Hf": 0.9}, "Li": {"effective_coordination_number": 2.55, "oxygen_bond_angstrom": 1.861, "share_of_its_oxygens_on_Si": 0.83, "share_of_its_oxygens_on_Hf": 0.17}}, "Si_O_Si_bridges": 41, "oxygens_on_one_Si": 14, "O_O_bonds": 0}, "structure_from_the_learned_potentials": {"cell_angstrom": [10.5, 10.5, 28.0], "elements": "Si O Si O O O O Si Si Si O Si Si O O O O O Si O O O Si Si O O Si O O Si Si O Si O O O O O Si O O Si O O O O O Si Si O O O O Si Si O O O O O O Si Si O O O O Si O Si O O O Hf Hf O Hf Hf O Hf Hf O O O O O O O O O Hf Hf Hf O O O O O O O Hf Hf Hf Hf O O O O Hf O O O Hf O O Hf O O O O O Hf O O O O O Hf O O O O Hf O Hf Hf Hf Hf O O O O O Hf O Be Be Li O O Be O Be Be Be O O Li O", "tags": "111110010000110110011101010101100001001110000101001011000001110010111011222111211211211111222111121211121212111112122212112122121112111112111221111111111111111", "positions_angstrom": [[6.359, 6.11, 9.904], [2.915, 6.822, 12.85], [2.762, 5.447, 12.051], [3.003, 0.764, 12.962], [7.111, 0.841, 9.582], [4.228, 0.771, 6.177], [3.615, 0.023, 8.532], [0.522, 5.306, 9.838], [8.544, 1.323, 6.293], [1.654, 8.799, 6.797], [7.317, 7.693, 6.274], [6.32, 3.353, 6.329], [8.338, 4.23, 10.998], [7.994, 3.388, 9.639], [10.498, 6.438, 8.718], [7.322, 5.51, 11.065], [9.832, 4.878, 10.877], [3.289, 8.769, 6.628], [4.272, 9.977, 7.147], [5.642, 7.464, 10.431], [3.143, 8.752, 14.474], [0.717, 7.717, 14.148], [1.027, 1.058, 6.008], [6.71, 2.399, 9.35], [3.034, 5.487, 8.194], [4.242, 4.899, 11.711], [7.544, 6.204, 6.917], [9.123, 8.418, 12.4], [8.376, 9.32, 8.158], [2.925, 1.142, 14.562], [7.511, 0.099, 14.365], [3.107, 3.1, 7.303], [0.102, 6.146, 7.139], [7.594, 2.522, 5.745], [7.888, 10.376, 5.877], [7.301, 6.314, 14.797], [9.104, 5.886, 6.61], [1.35, 9.315, 8.339], [2.793, 10.294, 11.658], [9.29, 10.342, 10.469], [2.137, 4.4, 13.163], [2.081, 4.222, 7.839], [1.308, 1.248, 7.614], [0.946, 4.78, 6.831], [2.177, 1.953, 5.23], [3.12, 3.155, 10.154], [8.712, 1.345, 7.938], [5.521, 8.667, 11.536], [7.343, 9.203, 6.877], [6.665, 4.953, 6.337], [8.332, 3.28, 12.305], [1.139, 9.95, 5.75], [1.427, 1.223, 15.149], [4.465, 3.877, 10.427], [8.544, 0.18, 9.061], [5.803, 9.532, 7.269], [6.145, 2.661, 7.808], [0.892, 7.412, 6.489], [7.179, 6.339, 8.496], [8.455, 0.497, 12.956], [0.975, 3.92, 9.099], [8.467, 9.724, 11.776], [2.012, 0.276, 8.725], [4.918, 3.121, 5.492], [1.686, 5.765, 10.879], [10.025, 1.533, 5.648], [1.978, 0.526, 10.369], [2.125, 8.103, 13.404], [5.653, 2.747, 10.522], [3.613, 2.255, 6.003], [5.29, 4.978, 9.435], [6.926, 9.479, 11.402], [2.048, 9.689, 20.921], [9.054, 8.018, 22.051], [0.315, 5.581, 20.443], [9.731, 7.525, 16.079], [8.988, 2.728, 19.848], [0.238, 2.128, 16.51], [9.064, 4.592, 20.948], [8.943, 7.438, 14.158], [6.036, 8.171, 18.266], [7.305, 6.773, 22.179], [0.263, 8.624, 18.569], [7.324, 1.175, 19.557], [5.552, 1.626, 21.625], [8.744, 5.002, 17.014], [1.241, 4.083, 15.435], [5.992, 10.095, 17.472], [9.042, 2.278, 17.866], [10.117, 0.224, 17.111], [3.795, 0.29, 21.458], [7.296, 0.29, 21.47], [5.552, 8.026, 22.044], [3.902, 0.339, 15.658], [3.802, 3.646, 19.501], [6.221, 4.922, 16.673], [0.465, 5.943, 18.447], [3.807, 9.212, 22.761], [2.138, 10.064, 17.834], [9.055, 1.622, 21.641], [8.104, 0.41, 17.598], [0.192, 3.862, 13.587], [4.063, 0.251, 17.727], [3.815, 5.584, 20.441], [7.893, 0.89, 15.698], [2.054, 1.626, 21.623], [7.306, 6.401, 18.511], [2.043, 7.119, 20.244], [5.088, 9.012, 14.76], [3.818, 1.124, 19.587], [1.747, 2.987, 17.713], [1.866, 7.069, 16.567], [2.025, 2.688, 19.858], [5.565, 4.598, 20.938], [7.24, 3.849, 19.162], [0.294, 0.288, 21.468], [5.545, 7.118, 20.239], [3.804, 6.771, 22.182], [9.548, 2.948, 15.021], [0.3, 9.208, 22.77], [5.944, 0.184, 14.053], [5.089, 3.298, 15.987], [7.294, 9.211, 22.77], [3.635, 4.778, 15.828], [2.064, 4.596, 20.94], [0.305, 6.767, 22.188], [9.439, 5.408, 13.881], [7.32, 5.582, 20.441], [3.348, 6.02, 18.454], [7.724, 9.008, 14.655], [6.588, 3.201, 14.795], [5.553, 9.691, 20.909], [2.11, 5.048, 17.148], [0.44, 0.92, 19.553], [8.082, 4.434, 15.225], [9.328, 7.255, 18.06], [5.525, 2.701, 19.782], [2.051, 8.021, 22.05], [5.581, 7.635, 16.338], [8.016, 8.875, 18.171], [0.262, 3.561, 19.703], [9.057, 7.115, 20.243], [9.048, 9.685, 20.924], [2.206, 7.999, 18.368], [5.188, 2.194, 17.665], [0.726, 7.531, 15.676], [9.147, 1.974, 12.493], [4.658, 5.458, 7.728], [5.423, 8.118, 13.052], [4.119, 8.794, 18.521], [0.586, 10.23, 18.282], [4.229, 9.637, 11.229], [7.389, 4.93, 17.788], [6.224, 6.306, 15.889], [2.716, 4.024, 14.696], [1.804, 9.114, 12.174], [0.135, 2.289, 12.4], [1.516, 2.527, 10.748], [3.57, 2.651, 14.674]]}, "structure_after_r2SCAN": {"cell_angstrom": [10.5, 10.5, 28.0], "elements": "Si O Si O O O O Si Si Si O Si Si O O O O O Si O O O Si Si O O Si O O Si Si O Si O O O O O Si O O Si O O O O O Si Si O O O O Si Si O O O O O O Si Si O O O O Si O Si O O O Hf Hf O Hf Hf O Hf Hf O O O O O O O O O Hf Hf Hf O O O O O O O Hf Hf Hf Hf O O O O Hf O O O Hf O O Hf O O O O O Hf O O O O O Hf O O O O Hf O Hf Hf Hf Hf O O O O O Hf O Be Be Li O O Be O Be Be Be O O Li O", "tags": "111110010000110110011101010101100001001110000101001011000001110010111011222111211211211111222111121211121212111112122212112122121112111112111221111111111111111", "positions_angstrom": [[6.343, 6.128, 9.88], [2.958, 6.854, 12.804], [2.79, 5.519, 11.947], [2.972, 0.825, 12.806], [7.137, 0.877, 9.604], [4.228, 0.771, 6.177], [3.615, 0.023, 8.532], [0.561, 5.34, 9.82], [8.544, 1.323, 6.293], [1.654, 8.799, 6.797], [7.317, 7.693, 6.274], [6.32, 3.353, 6.329], [8.361, 4.291, 10.951], [8.024, 3.431, 9.61], [10.498, 6.438, 8.718], [7.345, 5.564, 11.03], [9.892, 4.907, 10.908], [3.289, 8.769, 6.628], [4.272, 9.977, 7.147], [5.6, 7.482, 10.354], [3.091, 8.872, 14.327], [0.686, 7.768, 13.925], [1.027, 1.058, 6.008], [6.734, 2.43, 9.342], [3.034, 5.487, 8.194], [4.269, 4.946, 11.657], [7.544, 6.204, 6.917], [9.145, 8.461, 12.26], [8.376, 9.32, 8.158], [2.843, 1.266, 14.366], [7.426, 0.223, 14.15], [3.107, 3.1, 7.303], [0.102, 6.146, 7.139], [7.594, 2.522, 5.745], [7.888, 10.376, 5.877], [7.188, 6.417, 14.551], [9.104, 5.886, 6.61], [1.35, 9.315, 8.339], [2.808, 10.323, 11.541], [9.354, 10.376, 10.415], [2.066, 4.456, 12.956], [2.081, 4.222, 7.839], [1.308, 1.248, 7.614], [0.946, 4.78, 6.831], [2.177, 1.953, 5.23], [3.144, 3.17, 10.123], [8.712, 1.345, 7.938], [5.515, 8.721, 11.422], [7.343, 9.203, 6.877], [6.665, 4.953, 6.337], [8.37, 3.361, 12.276], [1.139, 9.95, 5.75], [1.348, 1.339, 14.942], [4.484, 3.895, 10.394], [8.544, 0.18, 9.061], [5.803, 9.532, 7.269], [6.145, 2.661, 7.808], [0.892, 7.412, 6.489], [7.179, 6.339, 8.496], [8.432, 0.566, 12.79], [0.98, 3.934, 9.107], [8.477, 9.762, 11.669], [2.012, 0.276, 8.725], [4.918, 3.121, 5.492], [1.738, 5.892, 10.775], [10.025, 1.533, 5.648], [1.956, 0.585, 10.324], [2.122, 8.146, 13.264], [5.69, 2.791, 10.519], [3.613, 2.255, 6.003], [5.301, 4.986, 9.391], [6.953, 9.468, 11.27], [1.972, 9.865, 20.632], [8.978, 8.193, 21.763], [0.239, 5.757, 20.154], [9.662, 7.71, 15.849], [8.924, 2.901, 19.563], [0.158, 2.287, 16.263], [8.988, 4.767, 20.66], [8.842, 7.522, 13.992], [5.953, 8.32, 17.992], [7.229, 6.948, 21.891], [0.191, 8.804, 18.316], [7.243, 1.334, 19.273], [5.476, 1.801, 21.337], [8.653, 5.129, 16.728], [1.131, 4.238, 15.199], [5.902, 10.217, 17.13], [8.968, 2.443, 17.591], [10.019, 0.37, 16.846], [3.719, 0.466, 21.17], [7.22, 0.465, 21.181], [5.476, 8.202, 21.756], [3.847, 0.487, 15.434], [3.732, 3.828, 19.214], [6.114, 5.039, 16.434], [0.371, 6.122, 18.172], [3.731, 9.388, 22.473], [2.058, 10.249, 17.565], [8.979, 1.797, 21.353], [8.018, 0.566, 17.331], [0.092, 3.988, 13.306], [3.986, 0.407, 17.482], [3.739, 5.76, 20.153], [7.808, 1.062, 15.446], [1.978, 1.801, 21.335], [7.23, 6.555, 18.22], [1.967, 7.294, 19.956], [5.036, 9.171, 14.604], [3.738, 1.31, 19.314], [1.689, 3.147, 17.456], [1.783, 7.234, 16.317], [1.956, 2.872, 19.581], [5.489, 4.774, 20.65], [7.168, 4.017, 18.878], [0.218, 0.463, 21.18], [5.469, 7.294, 19.95], [3.728, 6.946, 21.894], [9.482, 3.057, 14.762], [0.224, 9.383, 22.481], [5.873, 0.316, 13.794], [4.996, 3.434, 15.725], [7.218, 9.386, 22.481], [3.546, 4.932, 15.559], [1.988, 4.771, 20.651], [0.229, 6.942, 21.9], [9.356, 5.539, 13.682], [7.244, 5.758, 20.152], [3.273, 6.197, 18.177], [7.625, 9.138, 14.467], [6.474, 3.315, 14.533], [5.478, 9.866, 20.621], [2.037, 5.22, 16.868], [0.348, 1.095, 19.266], [7.99, 4.528, 14.956], [9.246, 7.442, 17.811], [5.45, 2.877, 19.496], [1.975, 8.197, 21.761], [5.497, 7.73, 16.107], [7.927, 9.045, 17.924], [0.189, 3.742, 19.421], [8.982, 7.29, 19.955], [8.972, 9.861, 20.635], [2.128, 8.179, 18.094], [5.13, 2.339, 17.405], [0.643, 7.67, 15.433], [9.162, 2.005, 12.388], [4.642, 5.575, 7.702], [5.383, 8.205, 12.94], [4.042, 8.963, 18.266], [0.5, 10.396, 18.005], [4.256, 9.714, 11.099], [7.308, 5.08, 17.508], [6.107, 6.404, 15.634], [2.602, 4.14, 14.483], [1.845, 9.108, 11.99], [0.135, 2.322, 12.229], [1.536, 2.533, 10.72], [3.457, 2.78, 14.458]]}, "run_times": ["melt and quench of 2 cells with the learned potential PET-MAD, 64 runs (159 atoms): 2,230 to 5,603 s each on 4 vCPUs (AMD EPYC, Intel Xeon).", "r²SCAN relaxation, 128 runs (159 atoms): 107 to 1,411 s each on 16 vCPUs (AMD EPYC, Intel Xeon).", "HSE06 single point, 4 runs (159 atoms): 487 to 757 s each on 16 vCPUs (AMD EPYC, Intel Xeon)."]}